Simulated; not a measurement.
{"formula": "RbReO4", "space_group": "I4_1/a", "property": "effective masses", "method": {"name": "r²SCAN without spin–orbit coupling or phonons, as the bare bands' conductivity masses, averaged over each edge's carriers at 300 K", "program": "The DFT code and BoltzTraP2 26.3.1"}, "notes": ["A carrier's mass is the harmonic mean over directions.", "The distance to the next band is the least at one k-point, among the states within 0.1 eV of the edge.", "Spin–orbit coupling on its heavy atoms can change the masses markedly.", "The remaining notes are on the crystal's structure and ground state.", "The gap in r²SCAN is typically 20 to 30% too narrow, by our tests."], "caution": "Some of these results are doubtful; see the notes after them.", "structure": {"origin_choice": 2, "cell": {"a": 5.89, "c": 12.98}, "sites": [["Rb", "4a", 0, 0.25, 0.125], ["Re", "4b", 0, 0.25, 0.625], ["O", "16f", 0.1181, 0.0399, 0.7012]], "relaxed_in": "r²SCAN", "starting_structure": "a calculated one from the Materials Project"}, "values": {"electron_mass_mₑ": 3.2, "electron_masses_by_direction_mₑ": {"in the ab plane": 2.6, "along c": 6.6}, "electron_density_of_states_mass_mₑ": 3.1, "effective_density_of_conduction_states_at_300_K_per_cm3": 1.4e+20, "conduction_bottom_at": "Γ", "distance_to_the_next_conduction_band_eV": 0.05, "hole_mass_mₑ": 10, "hole_masses_by_direction_mₑ": {"in the ab plane": 9.2, "along c": 14}, "hole_density_of_states_mass_mₑ": 18, "effective_density_of_valence_states_at_300_K_per_cm3": 1.9e+21, "valence_top_at": "Γ", "distance_to_the_next_valence_band_eV": 0.0}, "ground_state": {"method": "r²SCAN", "program": "dft", "energy_above_hull_meV_per_atom": 0, "magnetic_order": "none"}, "notes_on_the_results": {"notes": ["Two bands meet at the valence top."], "on_the_method": {"known_error": "We have no test on bands as narrow as its electrons' and holes', whose masses depend strongly on the functional, and whose real carriers often hop as small polarons."}}, "run_times": {"this_property": ["r²SCAN single point with band energies, 2 runs (12 atoms, 4×4×4 k-mesh): 6 s (bands at 1 k-point) and 14 s (bands at 39 k-points) on 4 vCPUs (AMD EPYC).", "r²SCAN single point with band energies, 4 runs (12 atoms, 4×4×4 k-mesh): from 9 s (bands at 251 k-points) to 9 s (bands at 320 k-points) on 16 vCPUs (AMD EPYC), summing to 36 s.", "BoltzTraP2, band interpolation and Boltzmann transport (12 atoms, 10 bands, 475 irreducible k-points): 7 s on 4 vCPUs (AMD EPYC).", "Together these used 11 vCPU-minutes."]}}